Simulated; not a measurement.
{"subject": "A step of wet etching: the Si–Si bond of SiH–Si under the dimer of a nine-atom cage cut from Si(100) and capped with H, attacked in water by water, with 3 further water molecules", "context": "The cluster is a free molecule that stands for one site of silicon, with no lattice to hold it. The etchant is met in rinses and every aqueous bath. Clusters and etchants are crossed systematically, so this needn't be a workable etch, and one step's rate isn't a film's etch rate.", "cluster_smiles": "[SiH2]1[SiH]2[SiH2][SiH]3[SiH2][SiH]1[SiH:1]([SiH2]2)[SiH2:2]3", "etchant_smiles": "[OH2:3]", "numbered_atoms": "1 is the centre, 2 leaves it, and 3 or an atom like it attacks. Protons on N, O, S and halogens are free to move, so the names are of the starting forms.", "total_charge": 0, "method": {"search": "A learned potential (OrbMol-v2), with a correction for the solvent that we fitted to DFT, searched at random for the complexes, intermediates and saddles, with protons passing directly or by way of the other molecules. It kept only paths on which the named etchant breaks the named bond, though a water may bind the centre too, and which leave the cluster's other bonds whole. So an attack by another of the molecules, on another bond or on a capping group may be faster. Most of that search ran on a quicker network that we taught to copy the potential, which then refined the lowest. All structures are closed shells, so no path by way of radicals, or of the solid's own electrons and holes, was searched.", "structures_and_vibrations": "B3LYP-D4 in PySCF, in a C-PCM continuum of water with SMD's radii (but at least 2 Å for metals), then converged the lowest candidates, followed each saddle downhill to both its ends by relaxations in short steps, and gave the vibrations, by differences of its forces. Its basis is def2-SVP on H to F, and def2-TZVP on heavier atoms without the main groups' f functions, with diffuse functions on N, chalcogens and halogens. Every structure, vibration and energy here is from DFT or beyond. ", "energies": "Final energies are single points by PySCF, in the def2-TZVPD basis with density fitting, in SMD's continuum of water at 25 °C, with SMD18's radii for Br and I and at least 2 Å for each metal. Elements past Kr have def2's scalar-relativistic core potentials, and there is no other relativity, no spin–orbit coupling and no counterpoise correction. The second continuum is C-PCM, with 1.2 times the van der Waals radii (1.32 Å for H, and at least 2.4 Å for metals) and no surface tensions. The values in a vacuum are on the same structures. There most ions with two or more negative charges don't bind their last electrons, which only the basis holds in. CCSD(T) is a composite estimate of its basis limit in a vacuum, with ωB97M-V's solvation energy added: Hartree–Fock in quadruple zeta, MP2's correlation extrapolated from triple and quadruple zeta (both by PySCF), and Psi4's DLPNO-CCSD(T) less its local MP2 in triple zeta, with its normal cut-offs, but for a tight one on pairs and looser ones on triples. The bases are jun-cc-pV(n+d)Z for H, B to F and Al to Cl, cc-pwCVnZ for the d block, and aug-cc-pwCVnZ less its highest diffuse shell for the heavier p block, with core potentials from Cu on. The d block's outer cores and the heavier p block's d shells are correlated, and other cores are frozen. On 14 small reactions of ours, the local approximation was 0.014 eV (0.6% of their mean size) from canonical CCSD(T) on average, and at most 0.04 eV (3%), and bound every complex a little too weakly.", "charges_and_bond_orders": "Charges, Wiberg's bond orders (both in intrinsic atomic orbitals) and frontier levels are ωB97M-V's in SMD. Atoms are numbered by their lines in that point's own structure, and angles are in degrees.", "free_energies": "A free energy adds to each method's energy the zero-point and thermal terms of a rigid rotor and harmonic oscillator, with Grimme's free-rotor entropy for soft modes, at 1 mol/L. Each state is the lowest arrangement that was found for it, with no symmetry number or entropy of conformers, so values are for one bond. Changes of conformer and of hydrogen bonds, the moves of protons away from an intermediate's centre or within the reactants' and products' complexes, and a metal's uptake of water are all taken to be fast.", "barriers_and_rates": "The barrier is the largest rise in free energy along the path, from the separate reactants, their complex, or any intermediate that is reached before that rise's top. B3LYP-D4, with estimated thermal terms, judges which minima off the path are so reached. But where such a minimum seemed deep enough to raise the barrier, and its way in lay within about 30 kJ/mol of that top, ωB97M-V at 25 °C settles it for all methods. Every method's barrier is along the path that is lowest by ωB97M-V, which needn't be its own lowest. Rates are Eyring's, with no tunnelling or recrossing. The continuum is that of pure water at 25 °C at every temperature, which is a rough stand-in for a hot or concentrated bath, and its own entropy is counted in the energy. Bringing molecules together costs a gas's entropy here, so a barrier from the separate reactants probably grows too fast with temperature, by roughly 15 kJ/mol in 100 K, and these rates give no reliable activation energy."}, "known_errors": "These calculations missed their check against measurements, in every method. On 31 measured rates of molecules in water, ωB97M-V's barriers are 13 kJ/mol (17%) off on average, which is over a hundredfold in rate. It orders 49 of 53 clearly different pairs of molecules' rates rightly, but its differences are about as far off as the measured ones are large. Against 19 etch rates of Si, Ge and their compounds, each taken as one site's barrier, it's 27 kJ/mol (30%) off, and orders only 16 of 21 clear pairs rightly, so it doesn't predict selectivities. Its 22 activation energies are 30 kJ/mol (51%) too low on average. No molecule tested an oxidation, fluoride's attack on Si, or any bond of Si or Ge but Si–O, and nothing tested HfO₂, ZrO₂, a low-k film or any III–V compound but AlN. For Si–Si and Si–H bonds, ωB97M-V's barriers are 4 kJ/mol (5%) off on average against five etch rates of silicon, in baths with no oxidant. In our own tests, three new searches in place of the one, with an earlier and less thorough way of following them up, moved 102 barriers by 4 kJ/mol (6%) on average, 13 of them by over 10, and by at most 26. Converging and vibrating the structures again in a triple-zeta basis on every atom moved 21 smaller cases' barriers by 1.2 kJ/mol (1.4%) on average, and by at most 4. The forces leave out the grid's response. Adding it, on a finer grid, moved 34 structures' free energies by 0.3 kJ/mol on average (0.4% of a typical barrier), and by at most 3.", "separate_reactants": {"about": "The zero of every level is the cluster alone at 1 mol/L, and the etchant together with its waters at 13.8 mol/L, which is pure water's 55.3 shared among such clusters, each in the continuum.", "cluster": {"centre": "Si8", "centre's_charge": 0.04, "centre's_neighbours": [{"atoms": "Si8–Si7", "group": "SiH₂(Si), which leaves", "length_ang": 2.353, "bond_order": 0.99, "charge": 0.24}, {"atoms": "Si8–Si4", "group": "SiH(Si)(Si)", "length_ang": 2.376, "bond_order": 0.98, "charge": 0.05, "angle_from_the_leaving_atom": 105}, {"atoms": "Si8–Si9", "group": "SiH₂(Si)", "length_ang": 2.353, "bond_order": 0.99, "charge": 0.24, "angle_from_the_leaving_atom": 105}, {"atoms": "Si8–H21", "group": "H", "length_ang": 1.489, "bond_order": 0.96, "charge": -0.08, "angle_from_the_leaving_atom": 114}], "highest_filled_eV": -8.945, "lowest_empty_eV": 0.28}, "etchant_with_its_waters": {"molecules": "4 H₂O", "highest_filled_eV": -11.552}}, "mechanism": "direct: no adduct of the new group was found to lie on the path", "lowest_path_found": [{"point": "the reactants' complex", "molecules": "Si₉H₁₄ + 4 H₂O", "free_energy_at_25_C_kJ_per_mol": {"ωB97M-V": 22.6, "PBE0-D3(BJ)": 22.2, "r²SCAN-D4": 22.6, "LC-ωPBE-D3(BJ)": 21.9, "ωB97M-V in C-PCM": 28.9}, "energy_without_thermal_terms_by_ωB97M-V_kJ_per_mol": -20.6, "centre": "Si7", "centre's_charge": 0.04, "centre's_neighbours": [{"atoms": "Si7–Si9", "group": "SiH₂(Si), which leaves", "length_ang": 2.352, "bond_order": 0.99, "charge": 0.24}, {"atoms": "Si7–Si6", "group": "SiH(Si)(Si)", "length_ang": 2.376, "bond_order": 0.97, "charge": 0.05, "angle_from_the_leaving_atom": 105}, {"atoms": "Si7–Si8", "group": "SiH₂(Si)", "length_ang": 2.352, "bond_order": 0.99, "charge": 0.24, "angle_from_the_leaving_atom": 105}, {"atoms": "Si7–H23", "group": "H", "length_ang": 1.486, "bond_order": 0.96, "charge": -0.08, "angle_from_the_leaving_atom": 114}]}, {"point": "saddle 1", "what": "Between the two ends of its descents, Si7–O11 forms, Si7–Si9 breaks, H30 moves from O11 to O13 and H34 moves from O13 to O10.", "unstable_mode_per_cm": "38i", "that_mode_mostly_changes": ["Si7–Si9"], "free_energy_at_25_C_kJ_per_mol": {"ωB97M-V": 128.7, "PBE0-D3(BJ)": 127.3, "r²SCAN-D4": 124.1, "LC-ωPBE-D3(BJ)": 140.7, "ωB97M-V in C-PCM": 142.0}, "energy_without_thermal_terms_by_ωB97M-V_kJ_per_mol": 83.8, "centre": "Si7", "centre's_charge": 0.6, "centre's_neighbours": [{"atoms": "Si7–Si9", "group": "SiH₂(Si), which leaves", "length_ang": 3.257, "bond_order": 0.23, "charge": -0.29}, {"atoms": "Si7–Si6", "group": "SiH(Si)(Si)", "length_ang": 2.362, "bond_order": 0.96, "charge": 0.01, "angle_from_the_leaving_atom": 87}, {"atoms": "Si7–Si8", "group": "SiH₂(Si)", "length_ang": 2.348, "bond_order": 0.98, "charge": 0.2, "angle_from_the_leaving_atom": 77}, {"atoms": "Si7–O11", "group": "OH", "length_ang": 1.738, "bond_order": 0.6, "charge": -0.88, "hydrogen_bonds_accepted": 1, "angle_from_the_leaving_atom": 172}, {"atoms": "Si7–H23", "group": "H", "length_ang": 1.481, "bond_order": 0.9, "charge": -0.14, "angle_from_the_leaving_atom": 73}], "other_changing_bonds": [{"atoms": "O10–H34", "length_ang": 1.078, "bond_order": 0.56}, {"atoms": "O13–H34", "length_ang": 1.399, "bond_order": 0.27}]}, {"point": "intermediate 1", "what": "an intermediate with the bond broken and a new group on the centre", "molecules": "Si₉H₁₅O⁻ + H₃O⁺ + 2 H₂O", "free_energy_at_25_C_kJ_per_mol": {"ωB97M-V": 107.7, "PBE0-D3(BJ)": 104.7, "r²SCAN-D4": 100.3, "LC-ωPBE-D3(BJ)": 121.5, "ωB97M-V in C-PCM": 120.5}, "energy_without_thermal_terms_by_ωB97M-V_kJ_per_mol": 65.8, "centre": "Si7", "centre's_charge": 0.68, "centre's_neighbours": [{"atoms": "Si7–Si9", "group": "SiH₂(Si), which leaves", "length_ang": 4.004, "bond_order": 0, "charge": -0.29}, {"atoms": "Si7–Si6", "group": "SiH(Si)(Si)", "length_ang": 2.36, "bond_order": 0.95, "charge": -0.03, "angle_from_the_leaving_atom": 91}, {"atoms": "Si7–Si8", "group": "SiH₂(Si)", "length_ang": 2.371, "bond_order": 0.96, "charge": 0.19, "angle_from_the_leaving_atom": 78}, {"atoms": "Si7–O12", "group": "OH", "length_ang": 1.685, "bond_order": 0.72, "charge": -0.86, "hydrogen_bonds_accepted": 1, "angle_from_the_leaving_atom": 50}, {"atoms": "Si7–H23", "group": "H", "length_ang": 1.488, "bond_order": 0.93, "charge": -0.13, "angle_from_the_leaving_atom": 154}]}, {"point": "saddle 2", "what": "Between the two ends of its descents, H32 moves from O11 to O12 and H33 moves from O12 to Si9.", "unstable_mode_per_cm": "1015i", "that_mode_mostly_changes": ["O12–H33", "Si9–H33"], "free_energy_at_25_C_kJ_per_mol": {"ωB97M-V": 109.6, "PBE0-D3(BJ)": 101.4, "r²SCAN-D4": 90.2, "LC-ωPBE-D3(BJ)": 116.7, "ωB97M-V in C-PCM": 120.1}, "energy_without_thermal_terms_by_ωB97M-V_kJ_per_mol": 81.6, "centre": "Si7", "centre's_charge": 0.7, "centre's_neighbours": [{"atoms": "Si7–Si9", "group": "SiH₂(Si), which leaves", "length_ang": 3.91, "bond_order": 0, "charge": -0.1}, {"atoms": "Si7–Si6", "group": "SiH(Si)(Si)", "length_ang": 2.365, "bond_order": 0.93, "charge": -0.04, "angle_from_the_leaving_atom": 92}, {"atoms": "Si7–Si8", "group": "SiH₂(Si)", "length_ang": 2.376, "bond_order": 0.95, "charge": 0.18, "angle_from_the_leaving_atom": 77}, {"atoms": "Si7–O12", "group": "OH", "length_ang": 1.661, "bond_order": 0.77, "charge": -0.91, "hydrogen_bonds_accepted": 1, "angle_from_the_leaving_atom": 48}, {"atoms": "Si7–H23", "group": "H", "length_ang": 1.491, "bond_order": 0.92, "charge": -0.13, "angle_from_the_leaving_atom": 155}], "other_changing_bonds": [{"atoms": "Si9–H33", "length_ang": 1.864, "bond_order": 0.51}, {"atoms": "O11–H32", "length_ang": 1.072, "bond_order": 0.57}, {"atoms": "O12–H32", "length_ang": 1.408, "bond_order": 0.26}, {"atoms": "O12–H33", "length_ang": 1.219, "bond_order": 0.41}]}, {"point": "the products' complex", "molecules": "Si₉H₁₆O + 3 H₂O", "free_energy_at_25_C_kJ_per_mol": {"ωB97M-V": -34.6, "PBE0-D3(BJ)": -16.5, "r²SCAN-D4": -29.4, "LC-ωPBE-D3(BJ)": -24.5, "ωB97M-V in C-PCM": -32.6}, "energy_without_thermal_terms_by_ωB97M-V_kJ_per_mol": -74.7, "centre": "Si7", "centre's_charge": 0.71, "centre's_neighbours": [{"atoms": "Si7–Si9", "group": "SiH₃(Si), which leaves", "length_ang": 4.361, "bond_order": 0, "charge": 0.41}, {"atoms": "Si7–Si6", "group": "SiH(Si)(Si)", "length_ang": 2.352, "bond_order": 0.96, "charge": 0.01}, {"atoms": "Si7–Si8", "group": "SiH₂(Si)", "length_ang": 2.372, "bond_order": 0.95, "charge": 0.17}, {"atoms": "Si7–O12", "group": "OH", "length_ang": 1.662, "bond_order": 0.76, "charge": -0.88, "hydrogen_bonds_accepted": 1}, {"atoms": "Si7–H23", "group": "H", "length_ang": 1.492, "bond_order": 0.9, "charge": -0.15}]}], "barrier": {"at_25_C_kJ_per_mol": {"ωB97M-V": 128.7, "PBE0-D3(BJ)": 127.3, "r²SCAN-D4": 124.1, "LC-ωPBE-D3(BJ)": 140.7, "ωB97M-V in C-PCM": 142.0}, "range_over_the_methods_kJ_per_mol": 17.9, "that_range_as_percent_of_ωB97M-V's_barrier": 14, "by_ωB97M-V_it_runs": "from the separate reactants to saddle 1", "its_parts_by_ωB97M-V_kJ_per_mol": {"energy_in_a_vacuum": 151.8, "the_continuum": -67.9, "zero_point_energy": -1.5, "thermal_enthalpy": -1.0, "minus_T_times_entropy": 47.4}}, "rates": [{"celsius": 25, "barrier_by_ωB97M-V_kJ_per_mol": 128.7, "log10_of_the_rate_per_second_in_pure_water": {"ωB97M-V": -9.7, "PBE0-D3(BJ)": -9.5, "r²SCAN-D4": -8.9, "LC-ωPBE-D3(BJ)": -11.9, "ωB97M-V in C-PCM": -12.1}}, {"celsius": 80, "barrier_by_ωB97M-V_kJ_per_mol": 138.2, "log10_of_the_rate_per_second_in_pure_water": {"ωB97M-V": -7.6, "PBE0-D3(BJ)": -7.4, "r²SCAN-D4": -6.9, "LC-ωPBE-D3(BJ)": -9.3, "ωB97M-V in C-PCM": -9.5}}, {"celsius": 160, "barrier_by_ωB97M-V_kJ_per_mol": 152.2, "log10_of_the_rate_per_second_in_pure_water": {"ωB97M-V": -5.4, "PBE0-D3(BJ)": -5.2, "r²SCAN-D4": -4.8, "LC-ωPBE-D3(BJ)": -6.8, "ωB97M-V in C-PCM": -7.0}}], "another_path": {"mechanism": "associative: the centre takes a new group, and the bond breaks afterwards", "points": ["the reactants' complex", {"point": "saddle 3", "what": "Between the two ends of its descents, Si7–O13 forms, H30 moves from O11 to O10 and H35 moves from O13 to O11.", "unstable_mode_per_cm": "390i", "that_mode_mostly_changes": ["O11–H30", "O10–H30"], "free_energy_at_25_C_kJ_per_mol": {"ωB97M-V": 116.1, "PBE0-D3(BJ)": 107.0, "r²SCAN-D4": 100.6, "LC-ωPBE-D3(BJ)": 119.5, "ωB97M-V in C-PCM": 126.9}, "energy_without_thermal_terms_by_ωB97M-V_kJ_per_mol": 71.3, "note": "By ωB97M-V, with the thermal terms, it lies under a neighbouring minimum, and so is no barrier from that side.", "centre": "Si7", "centre's_charge": 0.37, "centre's_neighbours": [{"atoms": "Si7–Si9", "group": "SiH₂(Si), which leaves", "length_ang": 2.525, "bond_order": 0.74, "charge": 0.04}, {"atoms": "Si7–Si6", "group": "SiH(Si)(Si)", "length_ang": 2.378, "bond_order": 0.94, "charge": 0.01, "angle_from_the_leaving_atom": 93}, {"atoms": "Si7–Si8", "group": "SiH₂(Si)", "length_ang": 2.355, "bond_order": 0.95, "charge": 0.19, "angle_from_the_leaving_atom": 90}, {"atoms": "Si7–O13", "group": "OH", "length_ang": 1.939, "bond_order": 0.34, "charge": -0.86, "hydrogen_bonds_accepted": 2, "angle_from_the_leaving_atom": 176}, {"atoms": "Si7–H23", "group": "H", "length_ang": 1.496, "bond_order": 0.89, "charge": -0.14, "angle_from_the_leaving_atom": 88}], "other_changing_bonds": [{"atoms": "O10–H30", "length_ang": 1.151, "bond_order": 0.48}, {"atoms": "O11–H30", "length_ang": 1.278, "bond_order": 0.36}, {"atoms": "O11–H35", "length_ang": 1.029, "bond_order": 0.66}, {"atoms": "O13–H35", "length_ang": 1.556, "bond_order": 0.19}]}, {"point": "intermediate 2", "what": "an adduct", "molecules": "Si₉H₁₅O⁻ + H₃O⁺ + 2 H₂O", "free_energy_at_25_C_kJ_per_mol": {"ωB97M-V": 117.4, "PBE0-D3(BJ)": 109.5, "r²SCAN-D4": 103.4, "LC-ωPBE-D3(BJ)": 122.6, "ωB97M-V in C-PCM": 128.2}, "energy_without_thermal_terms_by_ωB97M-V_kJ_per_mol": 70.0, "centre": "Si7", "centre's_charge": 0.39, "centre's_neighbours": [{"atoms": "Si7–Si9", "group": "SiH₂(Si), which leaves", "length_ang": 2.541, "bond_order": 0.73, "charge": 0.03}, {"atoms": "Si7–Si6", "group": "SiH(Si)(Si)", "length_ang": 2.378, "bond_order": 0.93, "charge": 0.01, "angle_from_the_leaving_atom": 93}, {"atoms": "Si7–Si8", "group": "SiH₂(Si)", "length_ang": 2.355, "bond_order": 0.95, "charge": 0.19, "angle_from_the_leaving_atom": 89}, {"atoms": "Si7–O12", "group": "OH", "length_ang": 1.91, "bond_order": 0.36, "charge": -0.86, "hydrogen_bonds_accepted": 2, "angle_from_the_leaving_atom": 175}, {"atoms": "Si7–H23", "group": "H", "length_ang": 1.496, "bond_order": 0.89, "charge": -0.15, "angle_from_the_leaving_atom": 87}]}, {"point": "saddle 4", "what": "Between the two ends of its descents, Si7–Si9 breaks.", "unstable_mode_per_cm": "22i", "that_mode_mostly_changes": ["Si7–Si9"], "free_energy_at_25_C_kJ_per_mol": {"ωB97M-V": 132.0, "PBE0-D3(BJ)": 123.2, "r²SCAN-D4": 120.7, "LC-ωPBE-D3(BJ)": 141.1, "ωB97M-V in C-PCM": 146.6}, "energy_without_thermal_terms_by_ωB97M-V_kJ_per_mol": 84.7, "centre": "Si7", "centre's_charge": 0.5, "centre's_neighbours": [{"atoms": "Si7–Si9", "group": "SiH₂(Si), which leaves", "length_ang": 2.614, "bond_order": 0.61, "charge": -0.05}, {"atoms": "Si7–Si6", "group": "SiH(Si)(Si)", "length_ang": 2.398, "bond_order": 0.9, "charge": -0.01, "angle_from_the_leaving_atom": 92}, {"atoms": "Si7–Si8", "group": "SiH₂(Si)", "length_ang": 2.372, "bond_order": 0.94, "charge": 0.19, "angle_from_the_leaving_atom": 90}, {"atoms": "Si7–O12", "group": "OH", "length_ang": 1.762, "bond_order": 0.57, "charge": -0.84, "hydrogen_bonds_accepted": 1, "angle_from_the_leaving_atom": 87}, {"atoms": "Si7–H23", "group": "H", "length_ang": 1.545, "bond_order": 0.72, "charge": -0.26, "angle_from_the_leaving_atom": 172}]}, "intermediate 1", "saddle 2", "the products' complex"], "barrier_at_25_C_kJ_per_mol": {"ωB97M-V": 132.0, "PBE0-D3(BJ)": 123.2, "r²SCAN-D4": 120.7, "LC-ωPBE-D3(BJ)": 141.1, "ωB97M-V in C-PCM": 146.6}}, "net_reaction": {"about": "That bond's reaction with the neutral reagent, between separate molecules in the continuum with no explicit water, each at 1 mol/L but for water, which is pure. Against eight measured equilibria, ωB97M-V's net reactions are 28 kJ/mol (109%) too favourable for the four in which HF replaces a borate's OH, and 6 (47%) off on average for the rest.", "smiles": "O + [SiH2]1[SiH]2[SiH2][SiH]3[SiH2][SiH]1[SiH2][SiH]3[SiH2]2 >> O[SiH]1[SiH2][SiH]2[SiH2][SiH]([SiH3])[SiH2][SiH]1[SiH2]2", "free_energy_at_25_C_kJ_per_mol": {"ωB97M-V": -38.3, "PBE0-D3(BJ)": -21.0, "r²SCAN-D4": -33.9, "LC-ωPBE-D3(BJ)": -26.2, "CCSD(T)": -28.6, "ωB97M-V in C-PCM": -38.5}, "energy_without_thermal_terms_by_ωB97M-V_kJ_per_mol": -58.6}, "starts_in_the_search": 8308, "doubts": ["Some of these results are doubtful; see the notes after them."], "series": ["A bond under the dimer of a nine-atom cage cut from Si(100) and capped with H, in which what changes is the centre's groups", "Si–Si bonds of a centre with H in cages cut from silicon, in which what changes is the site", "SiH–Si under the dimer of a nine-atom cage cut from Si(100) and capped with H with each etchant"], "notes_on_the_results": {"doubts": ["For saddle 4: the surface is so flat that the vibrations don't confirm it as a saddle."]}, "run_times": ["search by a learned potential (OrbMol-v2) plus a model of solvation (35 atoms): 1,040 s on 32 vCPUs (AMD EPYC).", "convergence of saddles, with the descents to their ends, by B3LYP-D4 in C-PCM water, in PySCF, 8 runs (35 atoms): 654 to 2,155 s each on 16 vCPUs (AMD EPYC).", "relaxation of the lowest candidates by B3LYP-D4 in C-PCM water, in PySCF, 7 runs (23 to 35 atoms): 46 to 1,266 s each on 16 vCPUs (AMD EPYC, Intel Xeon).", "vibrations by B3LYP-D4 in C-PCM water, in PySCF, 18 runs (23 to 35 atoms): 396 to 1,097 s each on 32 vCPUs (AMD EPYC, Intel Xeon).", "def2-TZVPD single points in PySCF, in four functionals in SMD water, and in ωB97M-V also in C-PCM and a vacuum, 11 runs (35 atoms): 929 to 1,387 s each on 8 vCPUs (AMD EPYC).", "search by a learned potential (OrbMol-v2) plus a model of solvation, 3 runs (12 to 26 atoms): 33 to 453 s each on 16 vCPUs (AMD EPYC).", "relaxation of the lowest candidates by B3LYP-D4 in C-PCM water, in PySCF, 2 runs (3 to 12 atoms): 17 to 133 s each on 4 vCPUs (AMD EPYC).", "vibrations by B3LYP-D4 in C-PCM water, in PySCF, 2 runs (3 to 12 atoms): 7 to 235 s each on 4 vCPUs (AMD EPYC, Intel Xeon).", "search by a learned potential (OrbMol-v2) plus a model of solvation (3 atoms): 10 s on 4 vCPUs (AMD EPYC).", "def2-TZVPD single points in PySCF, in four functionals in SMD water, and in ωB97M-V also in C-PCM and a vacuum, 4 runs (3 to 26 atoms): 18 to 878 s each on 4 vCPUs (AMD EPYC)."]}